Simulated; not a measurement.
{"formula": "CaCu2Sn", "space_group": "P6_3/mmc", "property": "optical response and colour of a metal", "method": {"name": "r²SCAN", "program": "dft", "known_error": "In our tests on 21 metals, its reflectance near 633 nm missed the measured one by 4 percentage points in the median, but by 19 to 28 in copper, TiN and AuAl₂, and in an earlier test by 38 in VN."}, "notes": ["The spectrum is that of independent particles, without local fields or spin–orbit coupling. The free electrons' damping isn't calculated, but taken as 0.1 eV. The transitions between bands are smeared by 0.1 eV, and their lifetimes, which would smooth peaks and dips, are left out.", "A reflectance is a flat surface's at normal incidence, and the colour is that of its mirror reflection in daylight. They and ε are means over polarisations. The film is free-standing and has that mean ε, and the sunlight is AM1.5G. The sphere is far smaller than the wavelength, and a value for a range is a mean over photon energy. The dip is the lowest clear local minimum from 390 to 750 nm, and its place is only rough.", "r²SCAN puts the filled d bands of Cu too high, so any transitions from them begin too low, in a true metal by some tenths of an eV.", "The lowest plasmon is taken as the first energy at which ε₁ rises through zero with an ε₂ under 2, or under 5 if that zero is sharp. The strongest peak of energy loss can lie far higher. Over 8 eV ε₁ often grazes zero, so the plasmon can be many eV wide, and another zero could have counted. Its energy hasn't been tested against measurement."], "structure": {"cell": {"a": 4.389, "c": 9.884}, "sites": [["Ca", "2c", "1/3", "2/3", 0.25], ["Cu", "4f", "1/3", "2/3", 0.5528], ["Sn", "2a", 0, 0, 0]], "relaxed_in": "r²SCAN", "starting_structure": "a guess, made by putting other elements into a known structure and scaling its cell"}, "values": {"unscreened_plasma_energy_of_free_electrons_eV": 5.22, "least_unscreened_plasma_energy_over_polarisations_eV": 3.19, "polarisation_of_plasmon_and_onset": "across c", "lowest_plasmon_eV": 12.21, "interband_onset_eV": null, "reflectance_percent": {"450 nm": 45, "550 nm": 46, "633 nm": 55, "650 nm": 57}, "permittivity_at_633_nm": {"ε1": -4.9, "ε2": 11}, "dip_in_reflectance": {"wavelength_nm": 480, "reflectance_percent": 41}, "interband_ε2": {"0.5 eV": 26, "0.75 eV": 18, "1 eV": 14, "1.25 eV": 16, "1.5 eV": 20, "2 eV": 10, "3 eV": 9.3, "5 eV": 6.1}, "plasmonic_quality_−ε1/ε2_at_633_nm": 0.44, "colour_CIELAB": {"L*": 74, "a*": 7, "b*": 3, "C*": 8}, "sunlight_absorbed_by_an_opaque_piece_percent": 42, "daylight_through_a_10_nm_film_percent": 41, "width_of_hyperbolic_range_eV": 0.36, "absorption_of_a_small_sphere_in_water_um2_per_um3": {"400 to 700 nm": 24, "700 to 1350 nm": 6.0}, "mean_interband_ε2_from_800_to_2500_nm": 18}, "ground_state": {"method": "r²SCAN", "program": "dft", "energy_above_hull_meV_per_atom": 112, "magnetic_order": "none"}, "notes_on_the_results": {"notes": ["The free electrons' plasma energy is 5.22 eV (6.0 across c and 3.2 along c). The plasmon is given for light polarised across c, where the crystal conducts best. That polarisation's ε₁ first rises through zero at 2.57 eV, but with an ε₂ of 11 that is too damped to count as a plasmon. The lowest zero that is sharp, or has little loss, is the plasmon at 12.21 eV. By axis, the lowest plasmons are: none under 8 eV (a zero at 2.57 eV is too damped) across c and 5.29 eV (a zero at 0.71 eV is too damped) along c.", "Up to 8 eV, the mean ε₂ of the transitions between bands has a local peak of 21 at 1.4 eV. For light polarised across c, the ε₂ of the transitions between bands is already over 1 at 0.3 eV, the lowest energy that is looked at, so no onset is given. A clear window, in which it stays under 1 just above the plasmon, is looked for only where the plasmon lies under 5 eV.", "At 633 nm, depending on the polarisation, it reflects 58% across c and 50% along c, a contrast of 8 points.", "The absorption of a small sphere of it in water has no strong, clear peak between 0.5 and 5 eV, but rises to 83 μm² per μm³ by 5 eV. The sphere's plasmon needs ε₁ near −3.5 and a small ε₂.", "From 0.90 eV to 1.26 eV the crystal is hyperbolic: ε₁ is negative for one polarisation and positive for another, and in both larger in size than ε₂. The loss matters least at 1.05 eV, where ε is −25 + 20i across c and 14 + 11i along c. Its lower end is set by the positive ε₁, and just beyond it ε is 8.7 + 8.8i along c. Its upper end is set by the negative ε₁, and just beyond it ε is −17 + 17i across c."]}, "run_times": {"this_property": ["r²SCAN single point with independent-particle optics (8 atoms, 500 k-points, 122 bands, k·p interpolation between the k-points): 50 s on 4 vCPUs (AMD EPYC)."]}}